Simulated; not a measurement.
{"formula": "ZrCuAuAl", "space_group": "P-6m2", "property": "Bader charges", "method": {"name": "r²SCAN, with Bader's analysis of the density", "program": "our DFT code", "known_error": "In our tests on over 100 crystals, our DFT code's and VASP's mean charges of an element differed by 0.01 e in the median, and by about 0.3 e at most, in perchlorates, where our DFT code's match a calculation with all the electrons."}, "notes": ["Sites are numbered by element in the order of the structure's list, and are given only where an element's atoms differ by 0.05 e or more.", "A Bader charge is not an oxidation state: in a salt it's usually smaller, and in an alloy it also counts how the atoms share the space.", "Our own script averages the atoms' charges, and gives any maximum of the density on a bond between two like atoms of a non-metal or metalloid to those atoms.", "Electrons between the atoms, as in an electride, count as an atom's unless the density has a maximum there.", "The values leave out spin–orbit coupling."], "values": {"mean_charges_e": {"Zr": 1.68, "Cu": -1.0, "Au": -2.06, "Al": 1.38}, "charges_of_unlike_sites_e": {"Zr1": 1.78, "Zr2": 1.57}, "mean_basin_volumes_Å3": {"Zr": 14.3, "Cu": 17.0, "Au": 26.4, "Al": 9.9}}, "structure": {"cell": {"a": 4.312, "c": 8.406}, "sites": [["Zr", "1a", 0, 0, 0], ["Zr", "1d", "1/3", "2/3", 0.5], ["Cu", "2g", 0, 0, 0.3453], ["Au", "2h", "1/3", "2/3", 0.1681], ["Al", "2i", "2/3", "1/3", 0.277]], "relaxed_in": "r²SCAN", "starting_structure": "a calculated one from the Open Quantum Materials Database"}, "ground_state": {"method": "r²SCAN", "program": "our DFT code", "energy_above_hull_meV_per_atom": 26, "magnetic_order": "none"}, "run_times": {"this_property": ["Our DFT code, r²SCAN single point with Bader charges (8 atoms, 864 k-points): 46 s on 4 vCPUs (Intel Xeon)."]}}